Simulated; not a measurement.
{"formula": "ZrNiSn", "space_group": "F-43m", "property": "formation and cohesive energy", "units": {"formation energy": "eV per atom", "cohesive energy": "eV per atom"}, "notes": ["These energies are for 0 K, without zero-point motion, and without spin–orbit coupling unless their method names it.", "The starting structure is a calculated one from the Materials Project, with 3 atoms in the primitive cell.", "A method without structure_from relaxed the crystal itself. Its time sums all of its runs on this crystal, with any search of magnetic orders. A method with structure_from starts from that ground state, whose runs its time leaves out, and so does one with relaxed_again_from, which then relaxes the crystal by its own method. Runs on elements and free atoms, which many crystals share, are mostly left out too. Machines differ, so like runs' times can differ severalfold. K-points are counted before symmetry."], "notes_on_several_methods": [{"methods": ["B3LYP", "HSE06", "HSE06+D3", "HSEsol", "PBE0", "r²SCAN0", "r²SCANh", "HSE06, corrected for spin–orbit coupling"], "note": "Elemental Ni's magnetic order and energy are in doubt, since its d orbitals have several states. In our tests in HSE06, a ferromagnet of lower symmetry lay 0.05 eV per atom below the cubic one that was compared."}], "calculated": {"learned potentials": [{"method": "MACE-MPA-0 (a learned potential that was trained on PBE), at its own relaxed structure and not DFT's", "program": "UPET 0.3.1; MACE 0.3.16; ASE 3.30", "values": {"formation energy": -0.683}, "vCPU_hours": 0.28, "longest_run": "The learned potentials MACE-MPA-0, PET-MAD, PET-OMat and PET-OMATPES, relaxation in each (1 atom): 26 s on 4 vCPUs (AMD EPYC)", "time_is_shared_with": ["PET-OMATPES", "PET-OMat"]}, {"method": "PET-OMat (a learned potential that was trained on PBE), at its own relaxed structure and not DFT's", "program": "UPET 0.3.1; MACE 0.3.16; ASE 3.30", "values": {"formation energy": -0.683}, "vCPU_hours": 0.28, "longest_run": "The learned potentials MACE-MPA-0, PET-MAD, PET-OMat and PET-OMATPES, relaxation in each (1 atom): 26 s on 4 vCPUs (AMD EPYC)", "time_is_shared_with": ["PET-OMATPES", "MACE-MPA-0"]}, {"method": "PET-OMATPES (a learned potential that was trained on r²SCAN), at its own relaxed structure and not DFT's", "program": "UPET 0.3.1; MACE 0.3.16; ASE 3.30", "values": {"formation energy": -0.75}, "vCPU_hours": 0.28, "longest_run": "The learned potentials MACE-MPA-0, PET-MAD, PET-OMat and PET-OMATPES, relaxation in each (1 atom): 26 s on 4 vCPUs (AMD EPYC)", "time_is_shared_with": ["PET-OMat", "MACE-MPA-0"]}], "the local density approximation": [{"method": "LDA", "program": "our DFT code", "notes": ["Its PAW files were made for PBE, and in tests two programs' LDA formation energies typically differed by 0.01 eV per atom, and by 0.02 in oxides."], "values": {"formation energy": -0.775}, "vCPU_hours": 0.029, "longest_run": "Our DFT code, LDA relaxation (3 atoms, 7×7×7 k-mesh, 4 steps): 7 s on 4 vCPUs (Intel Xeon)"}], "GGAs": [{"method": "BLYP", "program": "our DFT code", "values": {"formation energy": -0.635}, "vCPU_hours": 0.033, "longest_run": "Our DFT code, BLYP relaxation (3 atoms, 7×7×7 k-mesh, 6 steps): 10 s on 4 vCPUs (Intel Xeon)"}, {"method": "PBE", "program": "VASP 6.6.1", "values": {"formation energy": -0.696}}, {"method": "PBE", "program": "our DFT code", "values": {"formation energy": -0.695}, "vCPU_hours": 0.029, "longest_run": "Our DFT code, PBE relaxation (3 atoms, 7×7×7 k-mesh, 5 steps): 9 s on 4 vCPUs (Intel Xeon)"}, {"method": "PBEsol", "program": "our DFT code", "values": {"formation energy": -0.746}, "vCPU_hours": 0.03, "longest_run": "Our DFT code, PBEsol relaxation (3 atoms, 7×7×7 k-mesh, 5 steps): 8 s on 4 vCPUs (Intel Xeon)"}, {"method": "PBEsol", "program": "VASP 6.6.1", "values": {"formation energy": -0.746}}, {"method": "revPBE", "program": "our DFT code", "values": {"formation energy": -0.669}, "vCPU_hours": 0.032, "longest_run": "Our DFT code, revPBE relaxation (3 atoms, 7×7×7 k-mesh, 5 steps): 8 s on 4 vCPUs (Intel Xeon)"}, {"method": "RPBE", "program": "our DFT code", "values": {"formation energy": -0.658}, "vCPU_hours": 0.037, "longest_run": "Our DFT code, RPBE relaxation (3 atoms, 7×7×7 k-mesh, 5 steps): 10 s on 4 vCPUs (Intel Xeon)"}], "GGAs with dispersion forces": [{"method": "BEEF-vdW", "program": "VASP 6.6.1", "values": {"formation energy": -0.638}}, {"method": "optB86b-vdW", "program": "VASP 6.6.1", "values": {"formation energy": -0.721}}, {"method": "optB88-vdW", "program": "VASP 6.6.1", "values": {"formation energy": -0.713}}, {"method": "PBE+D3", "program": "our DFT code", "values": {"formation energy": -0.721}, "vCPU_hours": 0.03, "longest_run": "Our DFT code, PBE+D3 single point (3 atoms, 6×6×6 k-mesh, spin-polarised): 7 s on 4 vCPUs (Intel Xeon)"}, {"method": "rev-vdW-DF2", "program": "VASP 6.6.1", "values": {"formation energy": -0.724}}, {"method": "revPBE+D3", "program": "our DFT code", "values": {"formation energy": -0.71}, "vCPU_hours": 0.031, "longest_run": "Our DFT code, revPBE+D3 relaxation (3 atoms, 7×7×7 k-mesh, 5 steps): 8 s on 4 vCPUs (Intel Xeon)"}, {"method": "rVV10", "program": "VASP 6.6.1", "values": {"formation energy": -0.641}}, {"method": "vdW-DF-cx", "program": "VASP 6.6.1", "values": {"formation energy": -0.73}}, {"method": "vdW-DF2", "program": "VASP 6.6.1", "values": {"formation energy": -0.566}}, {"method": "vdW-DF3-opt2", "program": "VASP 6.6.1", "values": {"formation energy": -0.725}}, {"method": "BEEF-vdW, with its ensemble's spread", "program": "VASP 6.6.1", "relaxed_again_from": "r²SCAN", "uncertainty_of_the_calculation": {"formation energy": 0.11}, "values": {"formation energy": -0.638}}], "meta-GGAs": [{"method": "LAK", "program": "VASP 6.6.1", "values": {"formation energy": -0.613}}, {"method": "MS2", "program": "VASP 6.6.1", "values": {"formation energy": -0.742}}, {"method": "OFR2", "program": "VASP 6.6.1", "notes": ["In our tests this functional took one or more elements, which it isn't run on, to energies that seem too low by over 0.1 eV per atom. A compound could do the same."], "values": {"formation energy": -0.757}}, {"method": "r²SCAN", "program": "our DFT code", "values": {"formation energy": -0.754, "cohesive energy": 5.29}, "vCPU_hours": 0.051, "longest_run": "Our DFT code, r²SCAN relaxation (3 atoms, 7×7×7 k-mesh, 4 steps): 12 s on 4 vCPUs (Intel Xeon)"}, {"method": "r²SCAN", "program": "VASP 6.6.1", "values": {"formation energy": -0.752, "cohesive energy": 5.26}}, {"method": "r²SCAN", "program": "ABINIT 10.8.3", "values": {"formation energy": -0.754}}, {"method": "r²SCAN+D3", "program": "our DFT code", "values": {"formation energy": -0.772}, "vCPU_hours": 0.05, "longest_run": "Our DFT code, r²SCAN+D3 single point (3 atoms, 6×6×6 k-mesh, spin-polarised): 10 s on 4 vCPUs (Intel Xeon)"}, {"method": "r²SCAN+D4", "program": "our DFT code", "values": {"formation energy": -0.76}, "vCPU_hours": 0.048, "longest_run": "Our DFT code, r²SCAN+D4 single point (3 atoms, 6×6×6 k-mesh, spin-polarised): 10 s on 4 vCPUs (Intel Xeon)"}, {"method": "r²SCAN+rVV10", "program": "our DFT code", "values": {"formation energy": -0.771, "cohesive energy": 5.56}, "vCPU_hours": 0.074, "longest_run": "Our DFT code, r²SCAN+rVV10 relaxation (3 atoms, 7×7×7 k-mesh, 4 steps): 17 s on 4 vCPUs (Intel Xeon)", "notes_on_the_results": {"notes": ["Its formation energy is from ω-Zr (space group P6/mmm, lower in r²SCAN+rVV10 than its usual form), ferromagnetic fcc Ni (space group Fm-3m) and grey Sn (space group Fd-3m)."]}}, {"method": "r²SCAN+rVV10, corrected for spin–orbit coupling", "program": "our DFT code", "structure_from": "r²SCAN+rVV10", "spin_orbit_shift_from": {"formation energy": "r²SCAN+rVV10+SOC in our DFT code", "cohesive energy": "r²SCAN+rVV10+SOC in our DFT code"}, "values": {"formation energy": -0.772}, "vCPU_hours": 0.011, "longest_run": "Our DFT code, r²SCAN+rVV10+SOC single point with band energies (3 atoms, 6×6×6 k-mesh, bands at 9 k-points): 10 s on 4 vCPUs (AMD EPYC 9R45)", "notes_on_the_results": {"notes": ["Its formation energy is from ω-Zr (space group P6/mmm, lower in r²SCAN+rVV10 than its usual form), ferromagnetic fcc Ni (space group Fm-3m) and grey Sn (space group Fd-3m)."]}}, {"method": "r²SCAN, corrected for spin–orbit coupling", "program": "our DFT code", "structure_from": "r²SCAN", "spin_orbit_shift_from": {"formation energy": "r²SCAN+SOC in our DFT code", "cohesive energy": "r²SCAN+SOC in our DFT code"}, "values": {"formation energy": -0.754}, "vCPU_hours": 0.018, "longest_run": "Our DFT code, r²SCAN+SOC single point with band energies (3 atoms, 6×6×6 k-mesh, bands at 9 k-points): 16 s on 4 vCPUs (AMD EPYC)"}], "hybrid functionals": [{"method": "B3LYP", "program": "our DFT code", "values": {"formation energy": -0.759}, "vCPU_hours": 0.57, "longest_run": "Our DFT code, B3LYP relaxation (3 atoms, 5×5×5 k-mesh, 5 steps): 47 s on 16 vCPUs (AMD EPYC)"}, {"method": "HSE06", "program": "our DFT code", "values": {"formation energy": -0.796}, "vCPU_hours": 0.51, "longest_run": "Our DFT code, HSE06 relaxation (3 atoms, 5×5×5 k-mesh, 4 steps): 32 s on 16 vCPUs (Intel Xeon)", "notes_on_the_results": {"notes": ["Its formation energy is from hcp Zr (space group P6_3/mmc), fcc Ni (space group Fm-3m, antiferromagnetic in the lowest state that our search found in HSE06, unlike the real metal) and grey Sn (space group Fd-3m)."]}}, {"method": "HSE06+D3", "program": "our DFT code", "values": {"formation energy": -0.869}, "vCPU_hours": 0.5, "longest_run": "Our DFT code, HSE06 single point with band energies (3 atoms, 7×7×7 k-mesh, bands at 2 k-points): 31 s on 16 vCPUs (AMD EPYC)"}, {"method": "HSEsol", "program": "our DFT code", "values": {"formation energy": -0.846}, "vCPU_hours": 0.57, "longest_run": "Our DFT code, HSEsol relaxation (3 atoms, 5×5×5 k-mesh, 5 steps): 47 s on 16 vCPUs (AMD EPYC)"}, {"method": "PBE0", "program": "our DFT code", "values": {"formation energy": -0.815}, "vCPU_hours": 0.53, "longest_run": "Our DFT code, PBE0 single point with band energies (3 atoms, 7×7×7 k-mesh, bands at 2 k-points): 31 s on 16 vCPUs (AMD EPYC)", "notes_on_the_results": {"notes": ["Its formation energy is from hcp Zr (space group P6_3/mmc), fcc Ni (space group Fm-3m, antiferromagnetic in the lowest state that our search found in PBE0, unlike the real metal) and grey Sn (space group Fd-3m)."]}}, {"method": "r²SCAN0", "program": "our DFT code", "values": {"formation energy": -0.794}, "vCPU_hours": 0.8, "longest_run": "Our DFT code, r²SCAN0 relaxation (3 atoms, 5×5×5 k-mesh, 4 steps): 45 s on 16 vCPUs (AMD EPYC)", "notes_on_the_results": {"notes": ["Its formation energy is from ω-Zr (space group P6/mmm; r²SCAN0 puts this form 18 meV per atom lower than hcp Zr), fcc Ni (space group Fm-3m, antiferromagnetic in the lowest state that our search found in r²SCAN0, unlike the real metal) and grey Sn (space group Fd-3m)."]}}, {"method": "r²SCANh", "program": "our DFT code", "values": {"formation energy": -0.797}, "vCPU_hours": 0.51, "longest_run": "Our DFT code, r²SCANh relaxation (3 atoms, 5×5×5 k-mesh, 4 steps): 27 s on 16 vCPUs (Intel Xeon)"}, {"method": "HSE06, corrected for spin–orbit coupling", "program": "our DFT code", "structure_from": "HSE06", "spin_orbit_shift_from": {"formation energy": "r²SCAN+SOC in our DFT code"}, "values": {"formation energy": -0.796}, "vCPU_hours": 0.11, "longest_run": "Our DFT code, HSE06+SOC single point (3 atoms, 4×4×4 k-mesh): 20 s on 16 vCPUs (AMD EPYC)", "notes_on_the_results": {"notes": ["Its formation energy is from hcp Zr (space group P6_3/mmc), fcc Ni (space group Fm-3m, antiferromagnetic in the lowest state that our search found in HSE06, unlike the real metal) and grey Sn (space group Fd-3m)."]}}], "the RPA": [{"method": "RPA", "program": "VASP 6.6.1", "structure_from": "r²SCAN", "qualified_as": {"formation energy": "from hcp Zr and white Sn"}, "uncertainty_of_the_calculation": {"formation energy": 0.04, "cohesive energy": 0.23}, "notes": ["The RPA's orbitals, r²SCAN's and not PBEsol's, were chosen here partly because they matched measured energies and volumes slightly better, in tests that may have included this crystal."], "values": {"formation energy": -0.78, "cohesive energy": 5.28}}], "quantum Monte Carlo and coupled clusters": [{"method": "diffusion Monte Carlo", "program": "QMCPACK 4.4.0; Quantum ESPRESSO 7.5", "structure_from": "r²SCAN", "uncertainty_of_the_calculation": {"cohesive energy": 0.08}, "notes": ["In our tests, compounds of Ga, Ge, In, Sn, Pb and Bi, whose pseudopotentials have the outer d shell in the core, were bound from 0.5 eV too strongly to 1.2 too weakly for each such atom, so the cohesive energy of ZrNiSn may be off by up to 0.40 eV per atom, beyond its error.", "Spin–orbit coupling, which is left out, lowers the free atoms by about 0.17 eV per atom, by measured or calculated levels, so the cohesive energy of ZrNiSn is too high by up to about that much, here and in a functional alike."], "values": {"cohesive energy": 4.96}, "notes_on_the_results": {"notes": ["In our tests, compounds of V, Cr and Fe were bound too weakly, by up to 2.4 eV for each such atom, and some compounds of Ni may be too, so the cohesive energy of ZrNiSn may be up to 0.80 eV per atom too low, beyond its error."]}}]}, "without_a_value": [{"methods": ["PBE+U in our DFT code"], "why": "Our set-up doesn't run it: PBE+U's Hubbard U and elements' energies were fitted to oxides, and don't hold in an alloy."}, {"methods": ["AM05 in VASP"], "why": "It gave no result. The electrons did not reach self-consistency."}, {"methods": ["SCAN in VASP"], "why": "Our set-up doesn't run it."}, {"methods": ["revTPSS in VASP"], "why": "Our set-up doesn't run it."}, {"methods": ["r²SCAN-L in VASP"], "why": "Our set-up doesn't run it."}, {"methods": ["AFQMC on cohesion, on r²SCAN in our DFT code"], "why": "Our set-up doesn't run it: This set-up of AFQMC has no energy for a free atom of Ni."}], "notes_on_the_results": {"notes_on_several_methods": [{"methods": ["r²SCAN", "r²SCAN, corrected for spin–orbit coupling"], "note": "Its formation energy is from ω-Zr (space group P6/mmm, lower in r²SCAN than its usual form), ferromagnetic fcc Ni (space group Fm-3m) and grey Sn (space group Fd-3m)."}]}}